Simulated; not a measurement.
{"reaction": "[As(HPO₄)(OH)₄]⁻ ⇌ [AsO₂(HPO₄)(OH)]²⁻ + H₂O + H⁺", "what": "Loss of a proton from As(V) with 1 × phosphate, at a net charge of −1", "ligand": {"name": "phosphate", "as_a_neutral_molecule": "H₃PO₄", "SMILES_without_its_movable_protons,_and_with_its_donors_numbered": "[O-:1]P([O-:2])([O-:3])=[O:4]"}, "about": "An equilibrium in water at 25 °C and infinite dilution, of the sort that decides what wet etches, cleans and polishes dissolve and keep in solution. A complex here has one central atom, and is given in its lowest form found, with whatever number of bound waters that has. Ions and ligands are crossed to fill series, so many of these species would really precipitate, polymerise or react further, or form too slowly to be seen, and none of that is considered.", "series": ["Loss of a proton from M(V) with 1 × phosphate, at a net charge of −1", "Loss of a proton from As(V) with 1 × L, at a net charge of −1", "Loss of a proton from As(V) with n × phosphate, at a net charge of −1", "Loss of a proton from As(V) with 1 × phosphate, at a net charge of q"], "method": {"solvent": "There are two models of the water, both inside a continuum. The fuller one gives each solute 12 explicit outer waters, beyond any that are bound to its centre. The other has no outer waters. The continuum has no hydrogen bonds, and hydrates small or highly charged ions too weakly, so without outer waters a reaction that neutralises charge is often too favourable by many powers of ten.", "structures": "The learned potential OrbMol-v2, with a cheap continuum and corrections from DFT, searched the number of bound waters, the donors, the protons' places, the shape and the conformation. The lowest forms were then relaxed in B3LYP-D4 by PySCF, in C-PCM water with SMD's radii, with def2-SVP on H to F, def2-TZVP on heavier atoms (less the main groups' f functions), and diffuse functions on N, chalcogens and halogens. They were ranked by their free energy in ωB97M-V, the main method, less 8 kJ/mol for each bound water, which is our estimate of its gain from outer waters. The lowest was given outer waters, as were any close second and any likely form with one or two more bound waters, which may last only among outer ones. The lowest of those was then taken, by that method and the potential's vibrations, or by DFT's own where those were in doubt. It's used in every method. The model with no outer waters uses the form from which that cluster was begun, which needn't be its own lowest. Except under its clusters, a species is described below as it is with no outer waters.", "outer_waters": "The learned potential searched about 250 arrangements of the outer waters on that form, and B3LYP-D4 relaxed the whole of the likeliest cluster in which the solute keeps its protons and ligands. Its vibrations are from one-sided differences of DFT's forces, less the potential's estimate of their anharmonic error. A solute X has the chemical potential of X(H₂O)₁₂, less that of (H₂O)₁₂ at a twelfth of the liquid's concentration. One minimum so stands for the liquid's many arrangements. Bound waters may come off as it relaxes, which leaves more than 12 outer ones, and those further ones are subtracted at water's own chemical potential. The solute's conformation isn't searched again among the waters, so it may keep an inner hydrogen bond that they would really open. A free ligand, or an ion with only water's ligands, usually has the mean of two or three independent searches. Any CCSD(T) value with outer waters is ωB97M-V's, plus what CCSD(T) changes in the reaction without them, in which each proton is for this counted as H₃O⁺ less H₂O. There is none if a species has another form among the waters.", "free_energies": "All methods share the terms for nuclear motion: a rigid rotor with B3LYP-D4's unscaled harmonic vibrations, from differences of its forces, with Grimme's free-rotor entropy for modes under about 100 cm⁻¹. Small imaginary wavenumbers, which waters' nearly free turns often give, count as real. The terms include the spin's multiplicity and the symmetry number, which for a complex and its clusters is that of its donors on the nearest ideal polyhedron, halved if it's chiral and its ligand isn't. A linear complex has the whole molecule's, if that is larger. Other forms, conformers and orbital degeneracy aren't counted. Solutes are at 1 mol/L, and water is the pure liquid.", "energies": "Final energies are single points by PySCF, in the def2-TZVPD basis with density fitting, in SMD's continuum of water at 25 °C, with SMD18's radii for Br and I and at least 2 Å for each metal. Elements past Kr have def2's scalar-relativistic core potentials, and there is no other relativity, no spin–orbit coupling and no counterpoise correction. The second continuum is C-PCM, with 1.2 times the van der Waals radii (1.32 Å for H, and at least 2.4 Å for metals) and no surface tensions. The values in a vacuum are on the same structures. There most ions with two or more negative charges don't bind their last electrons, which only the basis holds in. CCSD(T) is a composite estimate of its basis limit in a vacuum, with ωB97M-V's solvation energy added: Hartree–Fock in quadruple zeta, MP2's correlation extrapolated from triple and quadruple zeta (both by PySCF), and Psi4's DLPNO-CCSD(T) less its local MP2 in triple zeta, with its normal cut-offs, but for a tight one on pairs and looser ones on triples. The bases are jun-cc-pV(n+d)Z for H, B to F and Al to Cl, cc-pwCVnZ for the d block, and aug-cc-pwCVnZ less its highest diffuse shell for the heavier p block, with core potentials from Cu on. The d block's outer cores and the heavier p block's d shells are correlated, and other cores are frozen. On 14 small reactions of ours, the local approximation was 0.014 eV (0.6% of their mean size) from canonical CCSD(T) on average, and at most 0.04 eV (3%), and bound every complex a little too weakly.", "water": "With outer waters, a water molecule's chemical potential is the step from (H₂O)₁₂ to (H₂O)₁₃, by the means of about 16 searches of each. Without them, it's that of one molecule in the continuum, at 55.34 mol/L.", "protons": "With outer waters, the proton's chemical potential is calculated, as the step from (H₂O)₁₂ to H⁺(H₂O)₁₂. Without them it isn't calculated: its hydration free energy is −1112.5 kJ/mol, which Tissandier and colleagues derived from measurements (as given by Kelly, Cramer and Truhlar, J. Phys. Chem. B 111, 408).", "properties": "Charges, spins and Wiberg's bond orders are of ωB97M-V's orbitals in SMD, in intrinsic atomic orbitals that are built on the free atoms' Hartree–Fock orbitals. The frontier levels are that calculation's too, where the lowest empty one is often a diffuse state, and the dipole is about the centre of mass.", "tests": "Of 464 species that were searched again with twice the starts, 13 came out over 14 kJ/mol lower with outer waters, which is 2.5 powers of ten in a constant, and 13 as much higher. The largest fall was 25 kJ/mol. Of 925 searches of outer waters on ions that had several, 1 ended over 25 kJ/mol above their middle one, or the lower of two. Such a stray is left out, but wouldn't be noticed in a complex with a ligand, which nearly always has only one. In 189 reactions with no outer waters, ωB97M-V/def2-QZVPPD was 2.9 kJ/mol from the main method on average (4.2% of their free energies' mean size). In 189 reactions with no outer waters, ωB97M-V by Psi4 was 0.9 kJ/mol from the main method on average (1.3% of their free energies' mean size).", "runs": "The runs below include those on rival forms, whose warnings needn't apply to the forms that are used."}, "results": [{"model": "with 12 outer waters", "equation": "[As(HPO₄)(OH)₄]⁻ ⇌ [AsO₂(HPO₄)(OH)]²⁻ + H₂O + H⁺", "known_error": "Against 183 pKa values of complexes and oxoacids that were measured, or follow from measured constants, ωB97M-V's values with 12 outer waters were 1.6 powers of ten off on average (26% of their mean size), with a mean error of −0.3. The other methods' average misses were: PBE0-D3(BJ) 2.2, r²SCAN-D4 2.6, CCSD(T) 2.1 (on 81). Between like-charged cases that differ only in the ion or the ligand, the 1548 changes were off by 55% of their measured mean size, and 90% of the 1221 of a power of ten or more had the right sign. Within one oxidation state, the 563 changes were off by 80% of their measured mean size, and 85% of the 362 of a power of ten or more had the right sign. The check of ωB97M-V, whose marks were 2 powers of ten, 50% and 85%, was missed. For the 29 with this case's charges, the mean error was +0.0, with a standard deviation of 1.6. For the 3 with this ion, the mean error was +1.3. For the 10 with this ligand, the mean error was −2.0, with a standard deviation of 2.0.", "scatter": "Independent searches of one solute's outer waters scatter by about 6 kJ/mol, which here is a standard deviation of about 1.4 in the value.", "pKa": {"ωB97M-V": -0.1, "PBE0-D3(BJ)": -3.0, "r²SCAN-D4": -2.2, "CCSD(T)": -3.2}, "agreement": "The 4 methods agree in sign, and span 3.1. They share the structures and the model of the water, whose errors aren't in that spread."}, {"model": "with no outer waters", "equation": "[As(HPO₄)(OH)₄]⁻ ⇌ [AsO₂(HPO₄)(OH)]²⁻ + H₂O + H⁺", "known_error": "Against 184 pKa values of complexes and oxoacids that were measured, or follow from measured constants, ωB97M-V's values with no outer waters were 3.7 powers of ten off on average (61% of their mean size), with a mean error of −1.6. The other methods' average misses were: PBE0-D3(BJ) 3.7, r²SCAN-D4 3.6, LC-ωPBE-D3(BJ) 3.8, CCSD(T) 4.3 (on 98). Between like-charged cases that differ only in the ion or the ligand, the 1583 changes were off by 91% of their measured mean size, and 87% of the 1256 of a power of ten or more had the right sign. Within one oxidation state, the 564 changes were off by 118% of their measured mean size, and 85% of the 363 of a power of ten or more had the right sign. The check of ωB97M-V, whose marks were 2 powers of ten, 50% and 85%, was missed. For the 29 with this case's charges, the mean error was +2.8, with a standard deviation of 2.9. For the 3 with this ion, the mean error was +4.9. For the 10 with this ligand, the mean error was −1.8, with a standard deviation of 1.5.", "pKa": {"ωB97M-V": 2.2, "PBE0-D3(BJ)": 4.6, "r²SCAN-D4": 4.2, "LC-ωPBE-D3(BJ)": 4.7, "CCSD(T)": 0.7}, "agreement": "The 5 methods agree in sign, and span 4.0, or 182% of ωB97M-V's value. They share the structures and the model of the water, whose errors aren't in that spread.", "in_another_continuum": {"ωB97M-V in C-PCM": 3.0}}], "free_energy's_parts_kJ_per_mol": {"ωB97M-V energy in a vacuum": 1714.7, "ωB97M-V SMD solvation": -503.8, "the protons' cited hydration": -1112.5, "B3LYP-D4 nuclear motion, with spin and symmetry": -86.1, "total with no outer waters": 12.3, "ωB97M-V change to the model with outer waters": -12.9, "total with 12 outer waters": -0.7}, "species": [{"species": "[As(HPO₄)(OH)₄]⁻", "spin": "singlet", "coordination_number": 5, "shape": "trigonal bipyramidal", "opposite_each_other": ["OH and phosphoryl O of HPO₄"], "bonds_to_the_centre": [{"donor": "phosphoryl O of HPO₄", "B3LYP-D4_lengths_Å": [1.883], "ωB97M-V_bond_orders": [0.54]}, {"donor": "OH", "B3LYP-D4_lengths_Å": [1.74, 1.765, 1.766, 1.811], "ωB97M-V_bond_orders": [0.82, 0.76, 0.76, 0.67]}], "ωB97M-V_charges_e": {"As": 2.16, "HPO₄": -1.44, "OH, on average": -0.43}, "the_ligands'_movable_protons_are_on": {"phosphoryl O": 1}, "most_positive_proton": {"on": "O", "ωB97M-V_charge_e": 0.425, "B3LYP-D4_bond_length_Å": 0.972}, "ωB97M-V_levels_eV": {"highest filled": -10.3, "lowest empty": 0.549}, "ωB97M-V_dipole_D": 12.97, "ωB97M-V_SMD_solvation_energy_kJ_per_mol": -330.3, "CCSD_T1_diagnostic": 0.0141, "B3LYP-D4_zero_point_energy_kJ_per_mol": 222.6, "symmetry_number": 3, "searched": {"relaxations by the learned potential": 660, "constitutions ranked by DFT": 62, "forms that DFT began to relax": 14}, "other_forms": [{"form": "[AsO(HPO₄)(OH)₂]⁻", "spin": "singlet", "shape": "tetrahedral", "donors": {"phosphoryl O of HPO₄": 1, "OH": 2, "O": 1}, "the_ligands'_movable_protons_are_on": {"phosphoryl O": 1}, "free_energy_above_it_with_no_outer_waters_kJ_per_mol": {"ωB97M-V": -3.7, "PBE0-D3(BJ)": -5.3, "r²SCAN-D4": 1.3, "LC-ωPBE-D3(BJ)": -4.7}}, {"form": "[AsO(H₂PO₄)(OH)₃]⁻", "spin": "singlet", "shape": "trigonal bipyramidal", "donors": {"phosphoryl O of H₂PO₄": 1, "OH": 3, "O": 1}, "the_ligands'_movable_protons_are_on": {"phosphoryl O": 2}, "free_energy_above_it_with_no_outer_waters_kJ_per_mol": {"ωB97M-V": 9.5, "PBE0-D3(BJ)": 9.3, "r²SCAN-D4": 8.5, "LC-ωPBE-D3(BJ)": 11.8}}], "B3LYP-D4_harmonic_wavenumbers_cm⁻¹": "44 60 145 162 199 234 264 273 277 301 325 338 376 386 419 430 439 486 532 559 604 650 695 740 803 849 886 1001 1028 1051 1073 1105 1194 1392 2885 3734 3737 3763 3772", "B3LYP-D4_atoms_Å": "As 0.000 0.000 0.000; O 2.824 -1.464 -2.031; P 2.356 -2.044 -0.591; O 1.701 -0.794 0.151; O 3.545 -2.487 0.194; O 1.262 -3.033 -0.914; O 0.682 1.173 -1.132; O -0.772 -1.463 -0.540; O 0.183 0.300 1.730; O -1.614 0.815 -0.104; H 3.612 -0.898 -1.981; H 1.627 0.976 -1.260; H -0.076 -2.183 -0.697; H -0.616 0.756 2.049; H -1.519 1.774 0.013", "forms_compared_with_outer_waters": {"about": "Each is from its own search, and as DFT left it. Their free energies are by ωB97M-V and the learned potential's vibrations, and are unsure by about 10 kJ/mol. ", "forms": [{"form": "[As(HPO₄)(OH)₄]⁻", "spin": "singlet", "shape": "trigonal bipyramidal", "donors": {"phosphoryl O of HPO₄": 1, "OH": 4}, "the_ligands'_movable_protons_are_on": {"phosphoryl O": 1}, "free_energy_kJ_per_mol": 0}, {"form": "[AsO(HPO₄)(OH)₂]⁻", "spin": "singlet", "shape": "tetrahedral", "donors": {"phosphoryl O of HPO₄": 1, "OH": 2, "O": 1}, "the_ligands'_movable_protons_are_on": {"phosphoryl O": 1}, "free_energy_kJ_per_mol": 1}]}, "its_clusters_with_outer_waters": [{"hydrogen_bonds_given_to_the_outer_waters": 4, "hydrogen_bonds_taken_from_them": 8, "ωB97M-V_charge_on_them_e": -0.16, "B3LYP-D4_bonds_to_the_centre_Å": {"phosphoryl O of HPO₄": [1.889], "OH": [1.748, 1.751, 1.76, 1.813]}, "ωB97M-V_chemical_potential_less_that_with_no_outer_waters_kJ_per_mol": -12.2}], "the_first_cluster's_B3LYP-D4_atoms_Å": "As 0.000 0.000 0.000; O 2.987 -1.236 -1.721; P 2.178 -2.188 -0.711; O 1.428 -1.208 0.270; O 3.155 -2.977 0.129; O 1.177 -2.956 -1.534; O 1.154 1.296 -0.294; O -0.689 -1.011 -1.252; O -0.398 -0.331 1.669; O -1.375 1.136 -0.325; H 3.442 -0.495 -1.231; H 2.096 1.023 -0.134; H -0.122 -1.813 -1.426; H -0.966 0.398 2.096; H -1.249 1.975 0.165; O 5.506 -3.876 -1.050; H 4.689 -3.584 -0.588; H 5.423 -3.450 -1.929; O -0.215 -4.568 0.376; H 0.189 -4.049 -0.351; H 0.517 -4.658 1.019; O -0.304 3.318 1.186; H -0.295 4.252 0.928; H 0.487 2.917 0.778; O 2.196 -4.661 1.999; H 2.571 -4.081 1.284; H 2.553 -5.544 1.819; O -1.640 1.576 2.935; H -1.262 2.338 2.449; H -2.614 1.601 2.760; O -3.903 0.178 0.048; H -2.988 0.507 -0.137; H -4.431 0.451 -0.717; O 3.989 -3.471 3.878; H 3.342 -3.931 3.300; H 4.201 -2.661 3.379; O 3.805 0.667 -0.023; H 4.045 0.125 0.773; H 4.494 1.339 -0.132; O -4.328 1.465 2.411; H -4.734 2.330 2.246; H -4.276 1.029 1.523; O 4.117 -1.138 2.023; H 3.290 -0.870 2.494; H 3.827 -1.837 1.393; O 4.853 -2.471 -3.449; H 4.189 -1.980 -2.919; H 5.489 -1.798 -3.735; O 1.827 -0.406 3.374; H 1.063 -0.389 2.756; H 1.877 0.494 3.729"}, {"species": "[AsO₂(HPO₄)(OH)]²⁻", "spin": "singlet", "coordination_number": 4, "shape": "tetrahedral", "bonds_to_the_centre": [{"donor": "phosphoryl O of HPO₄", "B3LYP-D4_lengths_Å": [1.814], "ωB97M-V_bond_orders": [0.62]}, {"donor": "O", "B3LYP-D4_lengths_Å": [1.646, 1.668], "ωB97M-V_bond_orders": [1.17, 1.07]}, {"donor": "OH", "B3LYP-D4_lengths_Å": [1.772], "ωB97M-V_bond_orders": [0.72]}], "ωB97M-V_charges_e": {"As": 2.11, "HPO₄": -1.5, "OH": -0.48, "O, on average": -1.06}, "the_ligands'_movable_protons_are_on": {"phosphoryl O": 1}, "most_positive_proton": {"on": "O", "ωB97M-V_charge_e": 0.395, "B3LYP-D4_bond_length_Å": 0.993}, "ωB97M-V_levels_eV": {"highest filled": -10.158, "lowest empty": 0.79}, "ωB97M-V_dipole_D": 4.12, "ωB97M-V_SMD_solvation_energy_kJ_per_mol": -803.2, "CCSD_T1_diagnostic": 0.0155, "B3LYP-D4_zero_point_energy_kJ_per_mol": 125.2, "symmetry_number": 1, "searched": {"relaxations by the learned potential": 220, "constitutions ranked by DFT": 20, "forms that DFT began to relax": 9}, "other_forms": [{"form": "[AsO(HPO₄)(OH)₃]²⁻", "spin": "singlet", "shape": "trigonal bipyramidal", "donors": {"phosphoryl O of HPO₄": 1, "OH": 3, "O": 1}, "the_ligands'_movable_protons_are_on": {"phosphoryl O": 1}, "free_energy_above_it_with_no_outer_waters_kJ_per_mol": {"ωB97M-V": 22.7, "PBE0-D3(BJ)": 23.5, "r²SCAN-D4": 17.6, "LC-ωPBE-D3(BJ)": 24.2}}, {"form": "[As(PO₄)(OH)₄]²⁻", "spin": "singlet", "shape": "trigonal bipyramidal", "donors": {"phosphoryl O of PO₄": 1, "OH": 4}, "free_energy_above_it_with_no_outer_waters_kJ_per_mol": {"ωB97M-V": 27.1, "PBE0-D3(BJ)": 26.7, "r²SCAN-D4": 20.9, "LC-ωPBE-D3(BJ)": 26.1}}], "B3LYP-D4_harmonic_wavenumbers_cm⁻¹": "66 121 149 211 238 271 284 286 316 374 422 488 511 598 625 653 663 777 824 844 904 1053 1164 1197 1248 3291 3347", "B3LYP-D4_atoms_Å": "As 0.000 0.000 0.000; O 1.469 -0.940 -0.496; P 1.649 -2.461 0.065; O 0.369 -3.193 -0.244; O 1.772 -2.219 1.655; O 2.944 -3.003 -0.431; O -1.254 -1.008 -0.743; O -0.044 -0.146 1.661; O 0.037 1.467 -0.745; H 1.105 -1.539 1.941; H -0.935 -1.941 -0.635", "its_clusters_with_outer_waters": [{"hydrogen_bonds_given_to_the_outer_waters": 1, "hydrogen_bonds_taken_from_them": 10, "ωB97M-V_charge_on_them_e": -0.53, "B3LYP-D4_bonds_to_the_centre_Å": {"phosphoryl O of HPO₄": [1.785], "O": [1.654, 1.671], "OH": [1.756]}, "ωB97M-V_chemical_potential_less_that_with_no_outer_waters_kJ_per_mol": -41.3}], "the_first_cluster's_B3LYP-D4_atoms_Å": "As 0.000 0.000 0.000; O 0.646 -1.660 -0.124; P -0.202 -3.029 -0.293; O -1.582 -2.649 -0.777; O -0.247 -3.627 1.174; O 0.607 -3.957 -1.145; O -1.193 0.014 -1.289; O -0.759 0.185 1.477; O 1.251 1.015 -0.372; H -0.797 -3.065 1.833; H -1.594 -0.892 -1.295; O -3.752 -2.127 0.881; H -3.025 -2.332 0.250; H -3.760 -1.144 0.931; O 2.752 -2.920 -2.451; H 3.159 -3.639 -2.956; H 1.942 -3.318 -2.046; O -3.448 0.644 1.188; H -2.471 0.549 1.314; H -3.786 0.923 2.052; O 0.636 3.274 -1.790; H 1.253 3.948 -1.468; H 0.855 2.465 -1.266; O -1.640 -2.102 2.709; H -2.510 -2.198 2.254; H -1.297 -1.250 2.339; O 3.681 0.181 0.665; H 2.823 0.467 0.273; H 3.833 -0.732 0.317; O 0.632 0.559 3.765; H 0.130 0.447 2.917; H 0.096 0.103 4.431; O 2.459 -5.627 0.101; H 2.757 -5.070 0.838; H 1.792 -5.062 -0.352; O 2.933 -0.855 3.128; H 2.113 -0.376 3.397; H 3.213 -0.413 2.289; O 4.070 -2.454 -0.045; H 3.492 -2.858 0.640; H 3.628 -2.642 -0.905; O 2.504 -3.371 2.137; H 1.558 -3.446 1.910; H 2.602 -2.478 2.556; O -2.655 -3.647 -3.097; H -2.270 -3.302 -2.257; H -3.606 -3.704 -2.922"}], "run_times": ["a search by a learned potential (OrbMol-v2, with a cheap continuum), with single points by B3LYP-D4 in C-PCM water in PySCF (18 atoms): 185 s on 16 vCPUs (Intel Xeon).", "relaxation of the likeliest forms by B3LYP-D4 in C-PCM water, in PySCF, 4 runs (17 to 18 atoms): 198 to 540 s each on 8 vCPUs (AMD EPYC, Intel Xeon).", "a search by a learned potential (OrbMol-v2, with a cheap continuum), with single points and forces by B3LYP-D4 in C-PCM water in PySCF, 3 runs (17 to 18 atoms): 275 to 403 s each on 16 vCPUs (AMD EPYC, Intel Xeon).", "a search by a learned potential (OrbMol-v2, with a cheap continuum), with single points by B3LYP-D4 in C-PCM water in PySCF (3 atoms): 18 s on 8 vCPUs (AMD EPYC).", "relaxation of the likeliest forms by B3LYP-D4 in C-PCM water, in PySCF (3 atoms): 17 s on 4 vCPUs (AMD EPYC).", "vibrations by B3LYP-D4 in C-PCM water, in PySCF (3 atoms): 5 s on 4 vCPUs (AMD EPYC).", "def2-TZVPD single points in PySCF, in four functionals in SMD water, and in ωB97M-V also in C-PCM and a vacuum, 10 runs (3 to 18 atoms): 11 to 597 s each on 4 vCPUs (AMD EPYC, Intel Xeon).", "vibrations by B3LYP-D4 in C-PCM water, in PySCF, 6 runs (11 to 15 atoms): 128 to 261 s each on 16 vCPUs (AMD EPYC, Intel Xeon).", "a search for forms with more bound waters by a learned potential (OrbMol-v2, with a cheap continuum), with single points by B3LYP-D4 in C-PCM water in PySCF, 2 runs (17 to 18 atoms): 41 to 60 s each on 8 vCPUs (AMD EPYC, Intel Xeon).", "a search of outer waters by a learned potential (OrbMol-v2, with a cheap continuum), 3 runs (47 to 51 atoms): 861 to 966 s each on 32 vCPUs (AMD EPYC).", "relaxation with outer waters by B3LYP-D4 in C-PCM water, in PySCF, 3 runs (47 to 51 atoms): 655 to 1,259 s each on 16 vCPUs (AMD EPYC).", "def2-TZVPD single points in PySCF, in three functionals in SMD water (51 atoms): 747 s on 32 vCPUs (AMD EPYC).", "def2-TZVPD single points in PySCF, in three functionals in SMD water, 2 runs (47 to 48 atoms): 872 to 1,271 s each on 16 vCPUs (AMD EPYC).", "vibrations with outer waters by B3LYP-D4 in C-PCM water, in PySCF, 4 runs (47 to 51 atoms): 1,542 to 2,359 s each on 32 vCPUs (AMD EPYC, Intel Xeon)."]}